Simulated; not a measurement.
{"formula": "CoCrGeO6", "space_group": "P4_2nm", "property": "orbital make-up of the electronic states", "method": {"name": "r²SCAN+U (U = 2.3 eV on Co and 1 eV on Cr), with Löwdin's projections of the states", "program": "our DFT code", "known_error": "In our tests on eleven compounds of Cr to Ni, VASP's U, which acts on other orbitals than our DFT code's, gave the d states 1 to 9 points more of the valence edge, in one made the lowest empty state another band's, and moved the d states' centre up by up to 0.4 eV and the anion's p down by up to 0.6 in the five where those were compared, while another choice of orbitals often changes a share by 10 to 60% of itself."}, "notes": ["Our DFT code projects the states on free atoms' orbitals, made orthogonal by Löwdin's method, and our own script averages over energy, so counts and shares are approximate.", "A shell's centre is the mean energy of the middle 80% of its filled states, over all its element's atoms, and its marks are the means around their 10% and 90% points. Its count includes its share of the bonds, so a formally empty shell has one too.", "What a shell has below the lowest energy that is counted, as in the 2s bands of N, O and F, is left out, so its count can be short.", "Energies are from the Fermi level, and states are counted down to −12 eV, or −17 for Ge 4s. A shell may have gaps between its marks, so its centre is a mean and needn't be a level. Weight in a distant band can pull a mark far out, and the centre too.", "The U lowers the filled states of the shell that it acts on and raises the empty ones, so these figures depend on its size.", "Densities of states are of both spins, and are converged to about 5%, except beside narrow peaks and in dips. Those at the Fermi level are averaged over about 0.1 eV, so beside a steep edge they take in its tail.", "The rest of the states lies in shells that aren't named, such as most elements' outer s, or in no orbital, as between the atoms. Most metals' empty p shells aren't projected on, so their neighbours' counts and shares take in part of that weight.", "The remaining notes are on the crystal's structure and ground state.", "r²SCAN+U can choose the wrong magnetic order, or give one to a crystal that really has none."], "caution": "The crystal's structure or ground state is in some doubt; see the notes after the results.", "structure": {"cell": {"a": 4.359, "c": 8.63}, "sites": [["Co", "2a", 0, 0, 0], ["Cr", "2a", 0, 0, 0.3333], ["Ge", "2a", 0, 0, 0.6678], ["O", "4c", 0.1963, 0.1963, 0.8333], ["O", "4c", 0.1952, 0.1952, 0.1676], ["O", "4c", 0.1964, 0.1964, 0.5002]], "relaxed_in": "r²SCAN+U (U = 2.3 eV on Co and 1 eV on Cr)", "starting_structure": "a calculated one from the Alexandria database"}, "values": {"filled_shells": {"Co 3d": {"electrons_per_atom": 7.1, "centre_eV": -2.92, "lower_mark_eV": -5.6, "upper_mark_eV": -1.0}, "Cr 3d": {"electrons_per_atom": 3.9, "centre_eV": -3.63, "lower_mark_eV": -6.5, "upper_mark_eV": -1.1}, "Ge 4s": {"electrons_per_atom": 0.6, "centre_eV": -8.3, "lower_mark_eV": -9.0, "upper_mark_eV": -4.0}, "Ge 4p": {"electrons_per_atom": 0.9, "centre_eV": -5.57, "lower_mark_eV": -7.1, "upper_mark_eV": -2.5}, "O 2p": {"electrons_per_atom": 4.9, "centre_eV": -3.64, "lower_mark_eV": -6.7, "upper_mark_eV": -1.1}}, "states_at_the_fermi_level_per_eV_per_atom": 0.088, "mean_states_per_eV_per_atom_in_ranges_from_the_fermi_level": {"−1.5 to 0 eV": 0.57, "−0.3 to 0 eV": 0.12, "0 to 0.3 eV": 0.24, "0 to 1.5 eV": 0.15}, "shares_at_the_fermi_level_percent": {"O 2p": 61, "Co 3d": 22, "Cr 3d": 15, "the rest": 2}, "states_at_the_fermi_level_per_eV_per_atom_of_its_element": {"Co 3d": 0.17, "Cr 3d": 0.12, "Ge 4s": 0.001, "Ge 4p": 0.003, "O 2p": 0.08}}, "ground_state": {"method": "r²SCAN+U", "program": "our DFT code", "energy_above_hull_meV_per_atom": 98, "magnetic_order": "ferromagnetic"}, "notes_on_the_results": {"notes": ["Within 1.5 eV of the Fermi level the density of states, per eV and atom and averaged over about 0.1 eV, is highest (0.97) at −1.25 eV. Unaveraged, it is under 0.002, as in a gap or a very light band, from about +1.01 to +1.66 eV.", "The remaining notes are on the crystal's structure and ground state.", "The electrons with a U may settle in several states, and this is the lowest that a search found in this cell.", "The crystal comes out as a metal with its U, which suits insulators: a U favours moments, and an order of charges or orbitals that would open a gap can be missed."]}, "run_times": {"this_property": ["Our DFT code, r²SCAN+U single point with density of states (18 atoms, 256 k-points, 1,800-point k-mesh for the density of states, spin-polarised): 79 s on 16 vCPUs (AMD EPYC)."]}}